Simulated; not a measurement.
{"formula": "Mg4P6N12Se", "space_group": "I-43m", "property": "spin–orbit splittings at the band edges", "method": {"name": "r²SCAN with spin–orbit coupling", "program": "dft", "known_error": "In our tests on 11 semiconductors with no atom heavier than tellurium, r²SCAN's split-off energies were typically 5% under the measured ones (in Carrier and Wei, arXiv:cond-mat/0403409), while its gaps are usually too narrow, and its spin splittings have had only one test against measurement (Sakano et al., arXiv:1205.3005)."}, "notes": ["The bands, and so the gap, were made self-consistent with spin–orbit coupling, with no atom moved.", "The remaining notes are on the crystal's structure and ground state.", "The gap in r²SCAN is typically 20 to 30% too narrow, by our tests."], "values": {"r²SCAN_gap_without_the_coupling_eV": 5.55, "r²SCAN_gap_with_the_coupling_eV": 5.52, "valence_top_at": "Γ", "conduction_bottom_at": "Γ", "valence_split_off_energy_eV": 0.074, "valence_spin_splitting_meV": 0, "conduction_spin_splitting_meV": 0, "conduction_spin_splitting_coefficient_α_eV_Å": "under 0.05"}, "structure": {"cell": {"a": 8.331}, "sites": [["Mg", "8c", 0.177, 0.177, 0.177], ["P", "12d", 0.25, 0.5, 0], ["N", "24g", 0.1436, 0.1436, 0.4202], ["Se", "2a", 0, 0, 0]], "relaxed_in": "r²SCAN", "starting_structure": "a guess, made by putting other elements into another crystal's structure, and relaxing or resizing it with learned potentials"}, "ground_state": {"method": "r²SCAN", "program": "dft", "energy_above_hull_meV_per_atom": 0, "magnetic_order": "none"}, "notes_on_the_results": {"notes": ["Without the coupling, the valence edge at Γ is a threefold level. With it, the edge there is fourfold, counting spins, and a twofold level lies 74 meV lower, which is the split-off energy.", "Without the coupling, the conduction edge isn't a threefold level that lies clear of the other bands, so it gets no split-off energy.", "Spins at the valence edge: the band's two branches lie within 1 meV of each other. At Γ the level is fourfold, or nearly, so no one linear coefficient describes it.", "Spins at the conduction edge: the band's two branches lie within 1 meV of each other. Near Γ they have no splitting that is linear in k, or one with a coefficient under 0.05 eV Å."]}, "run_times": {"this_property": ["r²SCAN+SOC single point with band energies (23 atoms, 32 k-points, with a search for the band edges over many further k-points): 32 s on 16 vCPUs (AMD EPYC)."]}}